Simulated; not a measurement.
{"formula": "RbKVCl6", "space_group": "C2", "property": "magnetic ground state among collinear orders", "method": {"name": "r²SCAN+U+rVV10 (U = 1 eV on V)", "program": "dft", "known_error": "On oxides and halides with a U in our tests, it told rightly whether a magnet has a net moment or is an antiferromagnet in 158 of 184, missed measured ordered moments by 0.3 μB on average, and gave an order to 10 of 11 that really have none. Its competing phases and elements may have used any of our builds. Put on one zero, their energies agreed within 0.13 meV per atom in nine of ten, but about one magnetic run in fifty ended in another state."}, "notes": ["The moments are spins alone, and a site's is that within a sphere whose radius is about 0.4 of its atom's shortest bond.", "The crystal's structure is within 0.1 Å of space group P312.", "In our tests on five chlorides and bromides, the gap in r²SCAN with a U was up to 1.5 eV too narrow.", "A U can give moments to a compound with one d electron that really has none, as it does the metal SrVO₃, and VO₂, whose ions really pair.", "With a U, an order of the d orbitals can distort a crystal far more than it really does."], "caution": "Some of these results are doubtful; see the notes after them.", "values": {"magnetic_order": "ferromagnetic", "kind_of_order_is_decided_in_this_method": false, "net_moment_μB_per_formula_unit": 1.0, "magnetisation_T": 0.041, "site_moments_μB": {"V": 0.98}, "list_of_orders": [{"order": "spins opposed in all of the V–V pairs at 6.16 Å and none at 7.30 Å", "energy_meV_per_magnetic_atom": -0.1}, {"order": "parallel spins", "energy_meV_per_magnetic_atom": 0}, {"order": "spins opposed in all of the V–V pairs at 6.16 Å and half at 7.30 Å", "energy_meV_per_magnetic_atom": 0.0}, {"order": "spins opposed in none of the V–V pairs at 6.16 Å and half at 7.30 Å", "energy_meV_per_magnetic_atom": 0.1}]}, "structure": {"cell": {"a": 7.312, "b": 12.626, "c": 6.155, "beta": 90.04}, "sites": [["Rb", "2a", 0, 0, 0], ["K", "2b", 0, 0.3328, 0.5], ["V", "2b", 0, 0.6662, 0.5], ["Cl", "4c", 0.1268, 0.537, 0.2794], ["Cl", "4c", 0.1297, 0.7941, 0.2799], ["Cl", "4c", 0.2393, 0.1669, 0.2805]], "relaxed_in": "r²SCAN+U+rVV10 (U = 1 eV on V)", "starting_structure": "a calculated one from the Alexandria database"}, "ground_state": {"method": "r²SCAN+U+rVV10", "program": "dft", "energy_above_hull_meV_per_atom": 104}, "notes_on_the_results": {"notes": ["By their coarse meshes of k-points, the list's energies can be several meV off.", "The lowest orders that were compared lie within 1 meV per magnetic atom of each other, so in this method the crystal would order only below about 10 K, if at all, unless other pairs of spins couple more strongly.", "The crystal's relaxation began in space group P312 with 9 atoms in the primitive cell, and didn't keep that symmetry.", "The magnetic order is undecided, since the lowest states are too close to rank with confidence. One of them has opposed spins and no net moment, and the values are for another.", "This is the lowest state found from seven collinear starts. The list's distances and energies, per V, are from rougher runs with fewer k-points, on the structure relaxed from parallel spins. With the full k-points, and relaxed only where that promised a gain, the best other state lies within 0.1 meV per V of it. The gap depends on the order: in r²SCAN+U+rVV10 and on the same k-points, another state, with opposed spins and no net moment, has a gap that is 0.14 eV wider. In the rougher runs, an opposed order at 0.0 meV per V has a gap in r²SCAN+U+rVV10 that is 0.19 eV wider than parallel spins'. The list leaves out further states, from +0.2 up.", "The electrons with a U may settle in several states, and this is the lowest that a search found in this cell. The orbitals with a U have less symmetry than the starting structure, and the atoms were free to follow. A run that starts from free atoms' orbitals, with high parallel spins, ends instead in a metal. That lies 33 meV per atom above the lowest state that a search of the orbitals finds, with both on a starting guess that a learned potential had relaxed and DFT hadn't."]}}